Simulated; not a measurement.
{"title": "H(g) + CH₃* → CH₂* + H₂(g), at a surface C atom at a step's edge on otherwise H-covered 4H-SiC(0001) with bilayer steps", "sort": "abstraction by a radical", "process": "epitaxy on 4H-SiC from the vapour, or its doping, pretreatment or contamination", "equation": "H(g) + CH₃* → CH₂* + H₂(g)", "surface": "H-covered 4H-SiC(0001) with bilayer steps: the face that ends in Si, with a strip of the top bilayer, four zigzag chains wide, that runs along ⟨11-20⟩ and repeats every eight. The slab is two atomic layers thinner between the strips. The site is at the edge that ends in atoms with one dangling bond each. At the other edge, a top atom of Si is bonded to the lower terrace, and one of C bears two H. The terraces are far narrower than an off-axis wafer's, and only one of the polytype's two sorts of bilayer is on top. Each dangling bond bears H, except at the reacting site. The site is two neighbouring atoms of a step's edge (C and C), of which the first bears CH₃ and the second H. The step takes place at the first of those two atoms. In the equation, * marks a group on the surface.", "molecules": ["atomic hydrogen"], "series": [{"series": "abstraction by a radical, as the face changes (reaction: H(g) + CH₃* → CH₂* + H₂(g); crystal: 4H-SiC; cover of the other sites: H; other atom's group: H)", "what_changes": "the face", "here": "(0001) with bilayer steps, at a surface C atom at a step's edge"}, {"series": "abstraction by a radical, as the reaction changes (crystal: 4H-SiC; face: (0001) with bilayer steps; cover of the other sites: H; other atom's group: H; at a surface C atom at a step's edge)", "what_changes": "the reaction", "here": "H(g) + CH₃* → CH₂* + H₂(g)"}], "method": {"slab": "The slab has 6 atomic layers, and was built at the bulk's r²SCAN+rVV10 lattice constants. Its lowest two layers are held, as is the underside's ending of H. The top's reconstruction and cover were chosen, and weren't tested against others. For this record DFT relaxed all but the 96 held atoms of the slab's 227 (Si₈₀C₈₁H₆₆), in a periodic cell of 12.30 by 21.30 Å at 90° (2.62 nm²) that is 22.5 Å high.", "dft": "Plane-wave PAW DFT in our DFT code, with a cutoff of 510 eV (around which the plane waves fade out), the single k-point (0.25, 0.25), Gaussian smearing of 0.02 eV and a dipole correction. Each gas is one molecule in a box, at the same cutoff. Structures were converged on r²SCAN+rVV10's own forces, to 0.03 eV/Å unless a doubt says otherwise, by our optimiser, in which a learned potential only chooses the next point. Each energy is then a single point with a search for lower electronic states, magnetic ones included. The values in HSE06-D3(BJ), rev-vdW-DF2, RPBE and ωB97M-V are such single points on r²SCAN+rVV10's structures, and not those methods' own minima or saddles. RPBE has no dispersion term, so can put a state that dispersion binds, as it does a large adsorbed molecule, far too high.", "search": "Paths were searched with the potential PET-MAD (PET-MAD-S 1.6, learned from r²SCAN without spin), with D3(BJ) added. From 3 choices of reacting atoms it relaxed 80 poses with the bonds half made, tried to climb from 4 of them to saddles, and drove the bonds from 10 other starts, and found 4 paths, repeats included. One of the lowest paths was then tried in DFT. Each saddle has a negative curvature in DFT, and was followed down on both sides. A lower path, or another reaction altogether, may exist. Any barrier between the gas and the path's start wasn't searched for in DFT.", "clusters": "A value “on a cluster” is the slab's in ωB97M-V, plus the named method's less ωB97M-V's on C2H7, which is cut from each structure around the reacting atoms, with H on its 3 cut bonds. A gas is its own cluster. Those runs are our DFT code's, all-electron and scalar-relativistic, with the functionals in x2c-TZVPPall with added diffuse functions, and with no counterpoise correction. CCSD(T) is on restricted Hartree–Fock orbitals, with a frozen core and frozen natural orbitals, in x2c-TZVPPall, and MP2 adds the step to x2c-QZVPPall with diffuse functions, without extrapolating. Whatever the cluster leaves out, such as most of a molecule's binding by dispersion, stays the hybrid's. As a test of the cut, the change from r²SCAN+rVV10 to ωB97M-V in the barrier differs by 0.08 eV between cluster and slab, or 45% of that value.", "zero_point_terms": "They are harmonic, from the vibrations of 6 atoms at and around the reacting bonds, with all the others held. Each is for r²SCAN+rVV10's own states, and needn't suit a method whose value is between others."}, "known_errors": ["This sort of step missed our check against measurements. Against 3 measured activation energies for an H atom to take hydrogen from silicon or diamond, with zero-point terms added and the lowest of our mechanisms for each, r²SCAN+rVV10 was off by 0.15 eV on average (131% of their mean size), and too low in each. Most of that error is diamond's, as silicon has almost no barrier.", "In 94 random steps of this kind, a second search with two to four times the tries found a path more than 0.1 eV lower, or one with no barrier, in 6, where barriers averaged 1.0 eV. Six slower ones hadn't ended, and neither search can find a mechanism that wasn't among its routes.", "On our structures, mostly of non-metals, VASP's single points repeated 133 of r²SCAN+rVV10's barriers to 0.008 eV on average (1% of their mean size), and 159 reaction energies to 0.012 eV (1%). A finer k-mesh moved such values by under 0.01 eV on average (under 1%), and by 0.17 eV at most.", "Energies are electronic ones, extrapolated to no smearing, with no zero-point, thermal or entropy terms and no spin–orbit coupling. They hold for this slab and coverage, and the slab's size wasn't varied for this case."], "reacting_bonds": {"site_and_mechanism": "the radical bonds to the H atom", "bonds_to_form": ["H228–H226"], "bonds_to_break": ["C224–H226"]}, "outcome": "One saddle was found on the path.", "values": [{"quantity": "barrier", "definition": "The energy of the saddle less that of the path's start. That minimum lies above the reactants apart in CCSD(T) on a cluster and ωB97M-V, so there the rise from the gas is larger.", "eV": {"r²SCAN+rVV10": 0.18, "CCSD(T) on a cluster": 0.42, "HSE06-D3(BJ)": 0.29, "rev-vdW-DF2": 0.11, "RPBE": 0.16, "ωB97M-V": 0.37}, "agreement": "The slab's 4 methods with dispersion span 0.26 eV, or 144% of r²SCAN+rVV10's value.", "zero_point_term_to_add_eV": {"r²SCAN+rVV10": -0.08}}, {"quantity": "saddle's energy from the gas", "definition": "The energy of the saddle less that of the reactants apart. It's negative where the saddle lies below the gas's level.", "eV": {"r²SCAN+rVV10": 0.12, "CCSD(T) on a cluster": 0.45, "HSE06-D3(BJ)": 0.28, "rev-vdW-DF2": 0.04, "RPBE": 0.24, "ωB97M-V": 0.43}, "agreement": "The slab's 4 methods with dispersion agree on the sign, and span 0.39 eV, or 325% of r²SCAN+rVV10's value. RPBE, without dispersion, has the same sign as r²SCAN+rVV10.", "zero_point_term_to_add_eV": {"r²SCAN+rVV10": -0.06}}, {"quantity": "reverse barrier", "definition": "The energy of the saddle less that of the path's end.", "eV": {"r²SCAN+rVV10": 0.68, "CCSD(T) on a cluster": 0.87, "HSE06-D3(BJ)": 0.64, "rev-vdW-DF2": 0.64, "RPBE": 0.76, "ωB97M-V": 0.81}, "agreement": "The slab's 4 methods with dispersion span 0.17 eV, or 25% of r²SCAN+rVV10's value.", "zero_point_term_to_add_eV": {"r²SCAN+rVV10": -0.01}}, {"quantity": "largest rise", "definition": "Each method's own largest rise from one state to a later one, between the reactants and the products, among the states that it calculated. In r²SCAN+rVV10 it's from the path's start to the saddle.", "eV": {"r²SCAN+rVV10": 0.18, "CCSD(T) on a cluster": 0.45, "HSE06-D3(BJ)": 0.29, "rev-vdW-DF2": 0.11, "RPBE": 0.24, "ωB97M-V": 0.43}, "agreement": "The slab's 4 methods with dispersion span 0.32 eV, or 178% of r²SCAN+rVV10's value.", "zero_point_term_to_add_eV": {"r²SCAN+rVV10": -0.08}}, {"quantity": "adsorption energy", "definition": "The energy of the path's start less that of the reactants apart. It's negative where the gas binds, before it reacts. Only places near the reacting sites were searched.", "eV": {"r²SCAN+rVV10": -0.07, "CCSD(T) on a cluster": 0.04, "HSE06-D3(BJ)": -0.01, "rev-vdW-DF2": -0.07, "RPBE": 0.08, "ωB97M-V": 0.06}, "agreement": "The slab's 4 methods with dispersion disagree on the sign, and span 0.13 eV. RPBE, without dispersion, has the opposite sign to r²SCAN+rVV10. CCSD(T) on a cluster has the opposite sign to r²SCAN+rVV10.", "zero_point_term_to_add_eV": {"r²SCAN+rVV10": 0.02}}, {"quantity": "reaction energy", "definition": "The energy of the products apart less that of the reactants apart. It's negative where the step releases energy. The surface after was relaxed from this path's end, and may not be in its lowest form.", "eV": {"r²SCAN+rVV10": -0.54, "CCSD(T) on a cluster": -0.38, "HSE06-D3(BJ)": -0.32, "rev-vdW-DF2": -0.57, "RPBE": -0.53, "ωB97M-V": -0.35}, "agreement": "The slab's 4 methods with dispersion agree on the sign, and span 0.25 eV, or 46% of r²SCAN+rVV10's value. RPBE, without dispersion, has the same sign as r²SCAN+rVV10.", "zero_point_term_to_add_eV": {"r²SCAN+rVV10": -0.11}}, {"quantity": "reaction energy before anything leaves", "definition": "The energy of the path's end less that of the reactants apart.", "eV": {"r²SCAN+rVV10": -0.56, "CCSD(T) on a cluster": -0.41, "HSE06-D3(BJ)": -0.36, "rev-vdW-DF2": -0.6, "RPBE": -0.52, "ωB97M-V": -0.38}, "agreement": "The slab's 4 methods with dispersion agree on the sign, and span 0.24 eV, or 43% of r²SCAN+rVV10's value. RPBE, without dispersion, has the same sign as r²SCAN+rVV10.", "zero_point_term_to_add_eV": {"r²SCAN+rVV10": -0.05}}, {"quantity": "desorption energy of what leaves", "definition": "The energy of the products apart less that of the path's end. It includes the surface's relaxation afterwards, and no barrier to it was searched for.", "eV": {"r²SCAN+rVV10": 0.03, "CCSD(T) on a cluster": 0.04, "HSE06-D3(BJ)": 0.05, "rev-vdW-DF2": 0.03, "RPBE": -0.01, "ωB97M-V": 0.04}, "agreement": "The slab's 4 methods with dispersion agree on the sign, and span 0.02 eV.", "zero_point_term_to_add_eV": {"r²SCAN+rVV10": -0.05}}], "rate_constants": {"about": "log₁₀ of rates in s⁻¹ over one saddle at one site, by harmonic transition-state theory. Each takes its method's energies, and r²SCAN+rVV10's quantum vibrations of the atoms that the zero-point terms cover, with those under 50 cm⁻¹ raised to that. The spread is that of the methods with dispersion. It isn't the whole error, since tunnelling, other paths, anharmonic motion and the other atoms' entropy are left out. None is given where a barrier is too low for the theory, or from a molecule that the method binds by under 3kT. They haven't been checked against measurements, and aren't rates of growth or etching.", "tables": [{"of": "From the gas over the saddle. It's for a free site and an ideal gas at 1 Torr, and holds while adsorbed molecules mostly desorb again. None is given where they would mostly fill the site.", "rates": [{"celsius": 1100, "log10_per_second": {"r²SCAN+rVV10": 5.1, "CCSD(T) on a cluster": 3.9, "HSE06-D3(BJ)": 4.5, "rev-vdW-DF2": 5.4, "RPBE": 4.6, "ωB97M-V": 3.9}, "spread_in_decades": 1.5}, {"celsius": 1350, "log10_per_second": {"r²SCAN+rVV10": 5.2, "CCSD(T) on a cluster": 4.1, "HSE06-D3(BJ)": 4.7, "rev-vdW-DF2": 5.4, "RPBE": 4.8, "ωB97M-V": 4.2}, "spread_in_decades": 1.3}, {"celsius": 1600, "log10_per_second": {"r²SCAN+rVV10": 5.2, "CCSD(T) on a cluster": 4.3, "HSE06-D3(BJ)": 4.8, "rev-vdW-DF2": null, "RPBE": 4.9, "ωB97M-V": 4.4}}]}]}, "notes": ["In the potential, 4 of the 4 paths that were found reached the product with no saddle."], "states": {"about": "All of these are r²SCAN+rVV10's, unless a key names another method. An atom's number is its place in the cell, and a bonded neighbour is any atom within about 1.3 times the sum of the covalent radii, which at a saddle can be a mere contact. Energies count from the surface before the step, with any arriving gas far away. An imaginary wavenumber is from DFT's curvature along a direction that the optimiser's model gave, so its size is a lower limit. Stiff vibrations are the harmonic ones above 1300 cm⁻¹, of the atoms around the reacting bonds alone. Bader's charges are left out where their basins were doubtful, and on a slab with covalent bonds between like atoms, where their signs can mislead. Löwdin's are on another scale, and are too positive by the electrons that their orbitals miss, as their mean shows. Atoms' moments are Hirshfeld's. A slab's gap and edges are those of the whole thin slab at its k-points, surface states and underside included, so they aren't the material's own. Those points omit Γ, so they can overstate even the slab's gap, and serve only to compare states. Where a molecule has no bound empty level, its LUMO is a state of its box. The dipole is the whole cell's, and is positive where its positive end is on top.", "in_order": [{"state": "the surface before the step", "is": "a minimum", "lengths_Å": {"C224–H226": 1.09}, "stiff_vibrations_per_cm": [1403, 1485, 1499, 3020, 3092, 3123], "bonded_neighbours_Å": {"C224": "H227 1.09, H225 1.09, H226 1.09, C30 1.56", "H226": "C224 1.09"}, "loewdin_charges_e": {"C224": -0.44, "H226": 0.2, "mean of all atoms": 0.04}, "gap_eV": {"r²SCAN+rVV10": 3.36, "HSE06-D3(BJ)": 3.98}, "band_edges_from_the_vacuum_eV": {"r²SCAN+rVV10": {"highest_filled": -5.92, "lowest_empty": -2.56}, "HSE06-D3(BJ)": {"highest_filled": -6.31, "lowest_empty": -2.32}}, "dipole_e_Å": -2.35}, {"state": "the arriving gas", "is": "an atom of H", "bonded_neighbours_Å": {"H228": "none"}, "loewdin_charges_e": {"H228": 0.0, "mean of all atoms": 0.0}, "moments_muB": {"molecule": 1.0, "H228": 1.0}}, {"state": "the path's start", "is": "a minimum", "energy_eV": -0.07, "lengths_Å": {"H228–H226": 2.63, "C224–H226": 1.09}, "stiff_vibrations_per_cm": [1405, 1485, 1499, 3014, 3090, 3121], "bonded_neighbours_Å": {"C224": "H227 1.09, H225 1.09, H226 1.09, C30 1.56", "H226": "C224 1.09", "H228": "none"}, "loewdin_charges_e": {"C224": -0.44, "H226": 0.19, "H228": -0.02, "mean of all atoms": 0.04}, "moments_muB": {"cell": 1.0, "H228": 0.84}, "gap_eV": {"r²SCAN+rVV10": 3.13, "HSE06-D3(BJ)": 3.97}, "dipole_e_Å": -2.4}, {"state": "the saddle", "is": "a saddle", "energy_eV": 0.12, "lengths_Å": {"H228–H226": 0.98, "C224–H226": 1.31}, "angles_deg": {"C224–H226–H228": 177}, "imaginary_wavenumber_per_cm": 1288, "stiff_vibrations_per_cm": [1311, 1414, 1462, 3086, 3160], "bonded_neighbours_Å": {"C224": "H227 1.09, H225 1.09, H226 1.31, C30 1.52", "H226": "H228 0.98, C224 1.31", "H228": "H226 0.98"}, "loewdin_charges_e": {"C224": -0.36, "H226": 0.09, "H228": -0.03, "mean of all atoms": 0.04}, "moments_muB": {"cell": 1.0, "H228": 0.43, "C224": 0.31}, "gap_eV": {"r²SCAN+rVV10": 2.24, "HSE06-D3(BJ)": 2.94}, "dipole_e_Å": -2.5}, {"state": "the path's end", "is": "a minimum", "energy_eV": -0.56, "lengths_Å": {"H228–H226": 0.74, "C224–H226": 3.01}, "stiff_vibrations_per_cm": [1481, 3114, 3201, 4394], "bonded_neighbours_Å": {"C224": "H227 1.08, H225 1.08, C30 1.48", "H226": "H228 0.74", "H228": "H226 0.74"}, "loewdin_charges_e": {"C224": -0.32, "H226": 0.03, "H228": 0.05, "mean of all atoms": 0.04}, "moments_muB": {"cell": 1.0, "C224": 0.62}, "gap_eV": {"r²SCAN+rVV10": 2.28, "HSE06-D3(BJ)": 2.89}, "dipole_e_Å": -2.38}, {"state": "the surface after the step", "is": "a minimum", "stiff_vibrations_per_cm": [1482, 3115, 3201], "bonded_neighbours_Å": {"C224": "H227 1.08, H225 1.08, C30 1.48"}, "loewdin_charges_e": {"C224": -0.32, "mean of all atoms": 0.04}, "moments_muB": {"cell": 1.0, "C224": 0.62}, "gap_eV": {"r²SCAN+rVV10": 2.29, "HSE06-D3(BJ)": 2.9}, "band_edges_from_the_vacuum_eV": {"r²SCAN+rVV10": {"highest_filled": -5.12, "lowest_empty": -2.82}, "HSE06-D3(BJ)": {"highest_filled": -5.49, "lowest_empty": -2.59}}, "dipole_e_Å": -2.37}, {"state": "the leaving gas", "is": "a molecule of H₂", "lengths_Å": {"H228–H226": 0.74}, "stiff_vibrations_per_cm": [4429], "bonded_neighbours_Å": {"H226": "H228 0.74", "H228": "H226 0.74"}, "loewdin_charges_e": {"H226": 0.04, "H228": 0.04, "mean of all atoms": 0.04}, "homo_lumo_gap_eV": {"r²SCAN+rVV10": 10.91, "HSE06-D3(BJ)": 11.49}}]}, "structures": {"about": "Positions in Å of the reacting groups and the atoms that hold them, with the vacuum along +z. The slab is periodic in its plane, so two bonded atoms may be printed a cell apart. The minima and saddles are r²SCAN+rVV10's.", "the path's start": "C30 4.61 9.65 12.22; C224 4.61 10.89 13.16; H225 3.74 11.53 13.03; H226 4.61 10.55 14.20; H227 5.49 11.53 13.03; H228 4.88 8.48 15.81", "the saddle": "C30 4.61 9.65 12.22; C224 4.61 10.90 13.09; H225 3.72 11.52 13.06; H226 4.61 10.57 14.35; H227 5.50 11.52 13.06; H228 4.61 10.37 15.31", "the path's end": "C30 4.61 9.65 12.18; C224 4.61 10.93 12.93; H225 3.70 11.36 13.33; H226 4.61 10.42 15.90; H227 5.53 11.37 13.32; H228 4.61 10.79 16.55"}, "run_times": ["relaxations with the learned potential PET-MAD and D3(BJ) (227 atoms): 56 s on 8 vCPUs (AMD EPYC).", "search for the step's paths with the learned potential PET-MAD and D3(BJ) (228 atoms): 4,116 s on 16 vCPUs (AMD EPYC).", "r²SCAN+rVV10 relaxation in our DFT code, with the learned potential PET-MAD choosing the steps, 2 runs (226 to 227 atoms): 60 to 184 s each on 16 vCPUs (AMD EPYC).", "r²SCAN+rVV10 single point in our DFT code, with a search for lower electronic states, 5 runs (226 to 228 atoms): 134 to 308 s each on 16 vCPUs (AMD EPYC).", "r²SCAN+rVV10 relaxation of a molecule in our DFT code, with the learned potential PET-MAD choosing the steps, 2 runs (1 to 2 atoms): 20 to 35 s each on 8 vCPUs (AMD EPYC).", "r²SCAN+rVV10 single point of a molecule in our DFT code, with a search for lower electronic states, 2 runs (1 to 2 atoms): 24 to 34 s each on 8 vCPUs (AMD EPYC).", "r²SCAN+rVV10 search for saddles and their ends in our DFT code, with the learned potential PET-MAD choosing the steps (228 atoms): 2,430 s on 16 vCPUs (AMD EPYC).", "rev-vdW-DF2 single point of a molecule in our DFT code, with a search for lower electronic states, 2 runs (1 to 2 atoms): 10 to 12 s each on 8 vCPUs (AMD EPYC).", "RPBE single point of a molecule in our DFT code, with a search for lower electronic states, 2 runs (1 to 2 atoms): 6 to 7 s each on 8 vCPUs (AMD EPYC).", "HSE06-D3(BJ) single point of a molecule in our DFT code, with a search for lower electronic states, 2 runs (1 to 2 atoms): 8 to 12 s each on 8 vCPUs (AMD EPYC).", "ωB97M-V single point of a molecule in our DFT code, with a search for lower electronic states, 2 runs (1 to 2 atoms): 18 to 37 s each on 8 vCPUs (AMD EPYC).", "rev-vdW-DF2 single point in our DFT code, with a search for lower electronic states (227 atoms): 89 s on 16 vCPUs (AMD EPYC).", "RPBE single point in our DFT code, with a search for lower electronic states (227 atoms): 199 s on 16 vCPUs (Intel Xeon).", "HSE06-D3(BJ) single point in our DFT code, with a search for lower electronic states (227 atoms): 27 s on one H200.", "ωB97M-V single point in our DFT code, with a search for lower electronic states (227 atoms): 231 s on one H200.", "rev-vdW-DF2 single points on 4 structures in our DFT code, with a search for lower electronic states (228 atoms): 474 s on 16 vCPUs (AMD EPYC).", "RPBE single points on 4 structures in our DFT code, with a search for lower electronic states (228 atoms): 371 s on 16 vCPUs (AMD EPYC).", "HSE06-D3(BJ) single points on 4 structures in our DFT code, with a search for lower electronic states (228 atoms): 108 s on one H200.", "ωB97M-V single points on 4 structures in our DFT code, with a search for lower electronic states (228 atoms): 305 s on one H200.", "r²SCAN+rVV10 force constants by finite differences in our DFT code, 5 runs (226 to 228 atoms): 421 to 1,457 s each on 16 vCPUs (AMD EPYC, Intel Xeon).", "r²SCAN+rVV10 force constants by finite differences in our DFT code, 2 runs (1 to 2 atoms): 17 to 24 s each on 8 vCPUs (AMD EPYC).", "single points of a molecule or a capped cluster in HSE06-D3(BJ), ωB97M-V, r²SCAN+rVV10, in a triple-zeta basis, in our DFT code, 7 runs (1 to 9 atoms): 3 to 6 s each on 8 vCPUs (AMD EPYC).", "CCSD(T) of a molecule or a capped cluster in a triple-zeta basis, with MP2 in a quadruple-zeta one, in our DFT code, 7 runs (1 to 9 atoms): 2 to 13 s each on 8 vCPUs (AMD EPYC)."]}